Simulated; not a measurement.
{"formula": "C14H16N2O3S", "space_group": "Pc", "property": "relaxed structure and formation energy", "method": {"name": "r²SCAN+rVV10", "program": "dft", "known_error": "On molecular and organic crystals with hydrogen in our tests, none with a Hubbard U, it put 14 formation energies 0.1 eV per atom below their measured enthalpies, and made volumes 5% too small, on average. Its competing phases and elements may have used any of our builds. Put on one zero, their energies agreed within 0.13 meV per atom in nine of ten, but about one magnetic run in fifty ended in another state."}, "notes": ["The hull is built from a list of measured and predicted phases of these elements, in the same method. Most of those were relaxed by a learned potential and then loosely by DFT, which in a few left the potential's cell as it was.", "The formation energy leaves out zero-point energy, which matters with so much hydrogen, and in our tests those of compounds rich in N–H bonds lay 0.06 to 0.19 eV per atom below their measured enthalpies.", "The cohesive energy is relative to free atoms, and not to free molecules.", "An organic compound can lie far above the hull and still keep, since its bonds change only over high barriers.", "The groups are judged by their atoms' distances, and leave out bonds to metals.", "A label such as C1 counts that element's sites, in the structure's order.", "The formation energy is relative to graphite, H₂ molecules, O₂ molecules, N₂ molecules and orthorhombic S₈.", "Our list of phases has no other structure of this formula, so none was compared.", "In a crystal of molecules, the gap in r²SCAN+rVV10 was typically 35 to 45% narrower than by G₀W₀ in our tests."], "values": {"formation_energy_eV_per_atom": -0.198, "energy_above_hull_meV_per_atom": 202, "cohesive_energy_eV_per_atom": 4.82, "band_gap_eV": 2.52, "gap_is_direct": false, "least_direct_gap_eV": 2.55, "density_g_per_cm3": 1.44, "volume_Å3_per_atom": 9.38, "magnetic_order": "none", "covalent_groups_of_non_metals_per_formula_unit": {"C14H16N2O3S": 1}, "dimensions_of_bonding": 0, "is_polar": true, "nearest_neighbours_Å": {"H–N": 1.02, "C–H": 1.08, "C–O": 1.22, "C–N": 1.29, "C–C": 1.35, "C–S": 1.7}, "neighbours": {"C1, C5, C12 and C14": "1 H at 1.08 to 1.09 Å and 2 C at 1.35 to 1.46 Å (C–C–C 122 to 128°)", "C2": "1 H at 1.09 Å, 1 N at 1.45 Å and 2 C at 1.51 and 1.52 Å", "C3": "3 H at 1.09 Å and 1 C at 1.52 Å", "C4": "1 N at 1.29 Å, 1 C at 1.51 Å (N–C–C 125°) and 1 S at 1.75 Å", "C6": "2 C at 1.38 and 1.44 Å and 1 N at 1.38 Å", "C7": "1 H at 1.08 Å, 1 C at 1.38 Å and 1 S at 1.70 Å (C–C–S 110°)", "C8": "2 H at 1.09 and 1.10 Å (109° apart), 1 O at 1.44 Å and 1 C at 1.51 Å (O–C–C 107°)", "C9 and C11": "2 H at 1.09 to 1.10 Å (105 to 106° apart) and 2 C at 1.51 to 1.53 Å (C–C–C 114°)", "C10": "2 O at 1.22 and 1.35 Å and 1 C at 1.46 Å", "C13": "1 O at 1.24 Å, 1 N at 1.34 Å (O–C–N 122°) and 1 C at 1.52 Å", "H1, H2, H3, H4, H5, H6, H7, H8, H9, H10, H11, H12, H13, H15 and H16": "1 C at 1.08 to 1.10 Å", "H14": "1 N at 1.02 Å, facing 1 O at 1.82 Å (N–H···O 167°)", "O1 and O3": "1 C at 1.22 to 1.24 Å", "O2": "2 C at 1.35 and 1.44 Å (116° apart)", "N1": "2 C at 1.29 and 1.38 Å (112° apart)", "N2": "1 H at 1.02 Å and 2 C at 1.34 and 1.45 Å (C–N–C 122°)", "S": "2 C at 1.70 and 1.75 Å (90° apart)"}, "lowest_mixture_of_other_formulas": [{"formula": "C", "share_of_atoms": 0.375}, {"formula": "(NH4)2S", "space_group": "Fm-3m", "share_of_atoms": 0.306, "formation_energy_eV_per_atom": -0.377, "structure_is_from": "OQMD"}, {"formula": "H2O", "space_group": "R-3", "share_of_atoms": 0.25, "formation_energy_eV_per_atom": -1.067, "structure_is_from": "the Materials Project"}, {"formula": "CH4", "space_group": "I-43m", "share_of_atoms": 0.069, "formation_energy_eV_per_atom": -0.258, "structure_is_from": "the Materials Project"}], "energy_above_that_mixture_meV_per_atom": 202}, "structure": {"cell": {"a": 9.91, "b": 8.811, "c": 8.192, "beta": 109.18}, "sites": [["C", "2a", 0, 0.0175, 0], ["C", "2a", 0.0295, 0.478, 0.3347], ["C", "2a", 0.0998, 0.3314, 0.3054], ["C", "2a", 0.1116, 0.3831, 0.8139], ["C", "2a", 0.1291, 0.0278, 0.6089], ["C", "2a", 0.1608, 0.1623, 0.7151], ["C", "2a", 0.2895, 0.1849, 0.8441], ["C", "2a", 0.4875, 0.2546, 0.478], ["C", "2a", 0.5234, 0.3473, 0.6417], ["C", "2a", 0.6076, 0.0909, 0.3414], ["C", "2a", 0.6287, 0.4762, 0.6501], ["C", "2a", 0.7425, 0.0177, 0.3549], ["C", "2a", 0.7813, 0.4412, 0.7609], ["C", "2a", 0.8667, 0.0571, 0.4767], ["H", "2a", 0.0276, 0.4776, 0.4675], ["H", "2a", 0.0381, 0.2344, 0.3234], ["H", "2a", 0.1059, 0.3269, 0.1749], ["H", "2a", 0.2076, 0.322, 0.3975], ["H", "2a", 0.2216, 0.0433, 0.1217], ["H", "2a", 0.3818, 0.1114, 0.8813], ["H", "2a", 0.4145, 0.1618, 0.4789], ["H", "2a", 0.4232, 0.3924, 0.65], ["H", "2a", 0.4386, 0.324, 0.3625], ["H", "2a", 0.5673, 0.2732, 0.7537], ["H", "2a", 0.6001, 0.4237, 0.2115], ["H", "2a", 0.6257, 0.5139, 0.5217], ["H", "2a", 0.7363, 0.0719, 0.7622], ["H", "2a", 0.8563, 0.421, 0.1086], ["H", "2a", 0.8667, 0.1507, 0.5622], ["H", "2a", 0.9953, 0.1214, 0.9269], ["O", "2a", 0.4937, 0.0637, 0.229], ["O", "2a", 0.6189, 0.1917, 0.4697], ["O", "2a", 0.8089, 0.3551, 0.887], ["N", "2a", 0.0628, 0.2776, 0.7001], ["N", "2a", 0.8827, 0.4809, 0.2216], ["S", "2a", 0.2863, 0.3502, 0.9505]], "relaxed_in": "r²SCAN+rVV10", "before_relaxation": {"source": "a measured one from the Crystallography Open Database", "space_group": "Pc", "cell": {"a": 10.078, "b": 8.882, "c": 8.512, "beta": 109.89}, "sites": [["C", "2a", 0, 0.0093, 0], ["C", "2a", 0.0239, 0.4752, 0.3268], ["C", "2a", 0.0926, 0.332, 0.2937], ["C", "2a", 0.1053, 0.385, 0.8097], ["C", "2a", 0.126, 0.0361, 0.6048], ["C", "2a", 0.157, 0.1681, 0.7136], ["C", "2a", 0.2807, 0.1898, 0.841], ["C", "2a", 0.4886, 0.2514, 0.4804], ["C", "2a", 0.5244, 0.3452, 0.6362], ["C", "2a", 0.6075, 0.09, 0.3485], ["C", "2a", 0.6274, 0.4748, 0.6436], ["C", "2a", 0.7433, 0.0205, 0.3632], ["C", "2a", 0.7775, 0.4456, 0.7558], ["C", "2a", 0.8652, 0.0608, 0.4792], ["H", "2a", 0.0243, 0.471, 0.4443], ["H", "2a", 0.0395, 0.2444, 0.31], ["H", "2a", 0.0926, 0.3329, 0.1786], ["H", "2a", 0.1899, 0.3263, 0.3713], ["H", "2a", 0.2045, 0.0249, 0.1087], ["H", "2a", 0.3592, 0.1235, 0.8679], ["H", "2a", 0.422, 0.1703, 0.4827], ["H", "2a", 0.4362, 0.3878, 0.6442], ["H", "2a", 0.4442, 0.3146, 0.3804], ["H", "2a", 0.5663, 0.2791, 0.7343], ["H", "2a", 0.5928, 0.4334, 0.1831], ["H", "2a", 0.6272, 0.495, 0.5291], ["H", "2a", 0.7447, 0.0568, 0.7866], ["H", "2a", 0.8543, 0.4326, 0.12], ["H", "2a", 0.8634, 0.1405, 0.5528], ["H", "2a", 0.9991, 0.0953, 0.9333], ["O", "2a", 0.4966, 0.0626, 0.2406], ["O", "2a", 0.6193, 0.1877, 0.4752], ["O", "2a", 0.8054, 0.3657, 0.8824], ["N", "2a", 0.0577, 0.2822, 0.6971], ["N", "2a", 0.8778, 0.4801, 0.2163], ["S", "2a", 0.2758, 0.3525, 0.9463]]}}, "measured": ["Measured at 173 K: a = 10.078 Å, b = 8.882 Å, c = 8.512 Å and β = 109.89° (Breydo et al., Acta Crystallographica C, 2002; COD 2012869). The relaxed volume is 5.7% smaller. In the measured cell, the relaxed fractional coordinates put every atom but H within 0.11 Å of its measured place, and every H within 0.25 Å. A measured place of H is often rough, above all where it was found with X-rays, which hardly see H and put it too near the atom that it is bonded to."], "notes_on_the_results": {"notes": ["DFT reaches this structure both by itself and after a learned potential has taken the relaxation's first steps. No distortion of lower symmetry was looked for, except any that an order of spins or orbitals brings, so the crystal may be unstable against one.", "Its volume ends 6% smaller than in the measured structure from which it began. The calculation leaves out thermal and zero-point expansion.", "The strongest bonds, judged by their lengths, form separate C₁₄H₁₆O₃N₂S groups, and the shortest contact between those is H–O at 1.82 Å. Between atoms other than H it is O–N at 2.82 Å.", "No moments survive from a start with parallel spins.", "The band gap is indirect, from the zone-boundary point k = (0.5, 0, 0) to the zone-boundary point k = (0.5, 0.5, 0). The least direct gap lies at the zone-boundary point k = (0.5, 0, 0). Here k is in the reciprocal axes of the conventional cell."]}, "run_times": {"relaxation_and_ground_state": ["The learned potential PET-MAD, first guess at the structure, which DFT may not use (72 atoms): 43 s on 4 vCPUs (Intel Xeon).", "r²SCAN+rVV10 single point, 2 runs (72 atoms, 16 k-points, spin-polarised): 37 to 48 s each on 16 vCPUs (Intel Xeon).", "r²SCAN+rVV10 relaxation, 5 runs (72 atoms): from 16 s (16 k-points, 2 steps) to 68 s (12 k-points, 7 steps) on 16 vCPUs, summing to 2.8 min.", "r²SCAN+rVV10 single point with band energies, 2 runs (72 atoms, 16 k-points): 25 s (bands at 17 k-points) and 54 s (bands at 47 k-points) on 16 vCPUs (Intel Xeon).", "Together these used 91 vCPU-minutes."]}}